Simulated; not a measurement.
{"formula": "LaPd5", "space_group": "P6/mmm", "property": "surface energy and work function", "of": {"face": "(1 0 -1 1)", "termination": "half a plane of Pd, with Pd at 0.54 Å and LaPd2 at 1.61 Å beneath it as cut"}, "method": {"name": "r²SCAN on a slab", "program": "dft", "known_error": "In our r²SCAN tests, work functions were 0.2 eV too low on average and up to 0.7 (37 faces of 16 crystals), and five elements' mean surface energies within 21% of measurement; compounds' are untested."}, "notes": ["The surface stress is rough: in our test on one face of a metal, it went from 0.8 to 1.9 N/m with the mesh and the thickness.", "The cut leaves half of one plane on each side, and a face that ends in a whole plane can have very different values.", "The cut breaks 29.1 Pd–Pd (2.67 to 3.09 Å) and 23.3 La–Pd (3.09 to 3.48 Å) bonds per nm², for the two new faces together.", "The slab is bare and stoichiometric. A learned potential (PET-OMat) chose its cut and starting positions, from which r²SCAN relaxed it. A reconstruction may have been missed, and no other thickness was tried."], "values": {"surface_energy_J_per_m2": 1.5, "work_function_eV": 4.26, "tensile_surface_stress_averaged_over_directions_N_per_m": 1.3, "outer_atoms_move_out_from_slab_middle_A": {"Pd": -0.05}}, "structure": {"cell": {"a": 5.346, "c": 4.465}, "sites": [["La", "1a", 0, 0, 0], ["Pd", "2c", "1/3", "2/3", 0], ["Pd", "3g", 0.5, 0, 0.5]], "relaxed_in": "r²SCAN", "starting_structure": "a measured one from the Crystallography Open Database", "slab": {"atoms": 60, "thickness_A": 16.1, "surface_cell": {"a": 5.35, "b": 12.87, "gamma": 90.0}}}, "ground_state": {"method": "r²SCAN", "program": "dft", "energy_above_hull_meV_per_atom": 0, "magnetic_order": "none"}, "notes_on_the_results": {"notes": ["Another cut of this face gives 1.51 J/m², as the mean of its two sides."]}, "run_times": {"this_property": ["The learned potential PET-OMat, first guess at the structure, which DFT may not use (6 atoms): 16 s on 4 vCPUs (AMD EPYC).", "The learned potential PET-OMat, screening and relaxations of candidate slabs, 4 runs (at most 112 atoms): from 39 s (1 face) to 3.7 min (12 faces) on 16 vCPUs (Intel Xeon), summing to 6.3 min.", "r²SCAN relaxation in a fixed cell, 6 runs (cell with vacuum): from 15 s (24 atoms, 49 k-points, 3 steps) to 3.6 min (60 atoms, 21 k-points, 5 steps) on 16 vCPUs (AMD EPYC), summing to 9.5 min.", "r²SCAN single point, 8 runs: from 23 s (24 atoms, 121 k-points, cell with vacuum) to 3.5 min (60 atoms, 55 k-points, cell with vacuum) on 16 vCPUs (AMD EPYC), summing to 12 min.", "r²SCAN single point, 3 runs (6 atoms): from 17 s (1,815 k-points) to 73 s (2,541 k-points) on 4 vCPUs (AMD EPYC), summing to 2.5 min.", "Together these used 7.6 vCPU-hours.", "These runs were for 6 cuts of its faces together."]}}